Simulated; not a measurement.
{"material": "amorphous Ge₃₃Te₃₅Se₃₂", "nominal_atomic_percent": {"Ge": 33.0, "Se": 32.0, "Te": 35.0}, "how_its_cells_were_made": "A learned potential (a NEP) cooled 6 melts of about 100 atoms (starting temperature 1200 K) at 0.7 K/ps, under 0.3 GPa, and another, PET-MAD, annealed them. VASP, in r²SCAN+rVV10 without spin, then relaxed each glass's atoms and volume at 0 K. The melts were cooled under a load, which was chosen to bring six trial glasses near their measured densities. So fast a quench leaves more disorder than a real glass has, and the composition may really crystallise or unmix.", "cell": "Number 2 of 6. One cell's values scatter about the glass's.", "atoms_in_the_cell": {"Ge": 33, "Se": 32, "Te": 35}, "structure": {"method": "A learned potential's quench, last relaxed in r²SCAN+rVV10 by our DFT code.", "cubic_cell_side_angstrom": 14.694, "positions_angstrom": {"Ge": [[2.93, 12.52, 0.78], [12.32, 5.21, 7.81], [5.41, 11.67, 5.99], [4.53, 2.81, 8.83], [12.74, 0.96, 9.21], [5.55, 0.94, 6.31], [11.95, 13.96, 10.77], [11.21, 7.34, 10.63], [6.05, 2.09, 12.01], [0.17, 5.48, 4.98], [13.7, 4.03, 1.89], [5.13, 5.57, 3.02], [3.31, 11.09, 2.8], [3.84, 7.91, 11.54], [13.93, 1.62, 13.05], [14.46, 10.86, 3.15], [8.68, 13.43, 1.8], [9.82, 3.61, 10.1], [4.33, 13.95, 13.17], [8.45, 3.45, 14.02], [0.09, 12.87, 8.66], [3.77, 8.09, 0.44], [11.48, 9.31, 13.28], [8.23, 6.8, 4.76], [9.08, 10.49, 9.4], [8.69, 9.95, 6.34], [4.77, 9.59, 9.15], [8.79, 6.24, 7.68], [11.32, 5.98, 14.35], [1.84, 0.07, 0.62], [9.43, 12.5, 13.12], [13.0, 11.36, 5.85], [3.6, 4.57, 5.58]], "Se": [[0.31, 5.9, 2.62], [6.67, 2.06, 8.25], [2.99, 1.21, 13.54], [11.36, 8.25, 0.67], [5.26, 13.41, 0.6], [12.81, 9.59, 4.26], [2.7, 9.66, 10.31], [5.21, 8.65, 13.3], [13.78, 14.61, 7.34], [14.66, 10.79, 7.49], [7.36, 6.37, 2.62], [8.11, 5.19, 9.68], [8.55, 2.21, 11.78], [8.47, 14.38, 14.29], [4.49, 3.58, 11.08], [1.48, 3.52, 5.48], [7.76, 10.89, 13.73], [9.17, 4.83, 5.81], [14.18, 12.9, 4.38], [5.2, 3.46, 4.19], [3.79, 6.75, 4.63], [7.11, 10.84, 4.61], [5.74, 14.51, 11.33], [14.39, 14.4, 14.36], [9.84, 8.52, 4.62], [4.04, 9.95, 6.95], [12.62, 4.99, 5.41], [13.08, 8.4, 11.72], [1.7, 9.61, 3.67], [4.07, 4.91, 7.87], [5.36, 7.36, 9.79], [13.7, 12.4, 10.78]], "Te": [[6.09, 2.48, 14.55], [6.51, 11.1, 10.34], [2.86, 11.83, 12.95], [13.97, 1.75, 3.12], [0.04, 2.04, 10.59], [11.08, 4.68, 2.13], [8.6, 5.95, 13.79], [10.92, 1.05, 4.42], [1.29, 8.36, 14.13], [2.73, 1.13, 7.78], [4.05, 5.49, 0.67], [10.56, 2.01, 8.13], [6.27, 13.43, 7.67], [9.3, 8.76, 11.81], [11.47, 0.86, 12.82], [9.41, 13.11, 10.49], [8.67, 10.83, 1.42], [0.02, 6.02, 8.7], [3.67, 12.95, 4.57], [2.67, 13.37, 9.06], [11.07, 13.5, 2.81], [2.13, 6.21, 12.42], [10.1, 2.33, 1.01], [11.01, 7.75, 7.99], [10.7, 11.97, 6.79], [14.41, 3.97, 14.07], [0.02, 11.07, 0.61], [11.78, 4.84, 11.25], [5.15, 9.33, 2.33], [0.95, 7.42, 6.54], [6.93, 0.16, 3.12], [6.7, 7.48, 6.76], [1.96, 1.68, 2.66], [8.42, 0.12, 5.43], [11.87, 11.81, 13.89]]}}, "density": {"method": "The volume that VASP's r²SCAN+rVV10 gave after the learned potential's quench.", "known_error": "It was about 4% under the measured density in 32 chalcogenide glasses and films.", "g_per_cm3": 4.92}, "thermal_conductivity": {"method": "Calculated by the harmonic theory of Allen and Feldman, in r²SCAN+rVV10 without spin, by our plane-wave PAW DFT code. That relaxed the cell's atoms again at its volume, to 0.003 eV/Å, and found its force constants by perturbation theory, at 300 eV and Γ. They were interpolated to 4×4×4 wavevectors, with the long-ranged forces of the Born charges. A mode's diffusivity sums its couplings to the others by the heat flux, and we gave that sum's delta function a Gaussian's standard deviation of 0.34 meV, which is four spacings of the lower half of the modes. The modes have Bose–Einstein statistics, and the structure is frozen at every temperature. Anharmonicity, the long free paths of sound waves, any electrons' heat and a film's interfaces are left out.", "known_error": "It usually reads low, and it failed its check on changes. For about 35 chalcogenide glasses and films at room temperature, it gave a median of about 0.75 of the measured value, and 0.6 to 1.15 for eight in ten. Most bulk selenides read about 0.7, as did Ge₂Sb₂Te₅, the best-measured film, while one laboratory's films and two Te-rich glasses mostly read high. It followed the changes among bulk Ge–Ga–Se glasses, but among like tellurides it did worse than assuming none. Other temperatures are unchecked, and many such glasses soften or crystallise below 600 K.", "at_300_k_w_per_m_k": 0.138, "along_x_y_and_z_at_300_k_w_per_m_k": [0.137, 0.12, 0.157], "by_temperature_w_per_m_k": {"100 K": 0.128, "150 K": 0.134, "200 K": 0.136, "250 K": 0.137, "300 K": 0.138, "400 K": 0.139, "500 K": 0.139, "600 K": 0.139}}, "dielectric_response": {"method": "Perturbation theory in r²SCAN+rVV10 by our DFT code, on one shifted k-point, with the ions' part from the harmonic modes at Γ. One soft mode can dominate that part in a cell.", "known_error": "These weren't checked against measurements, and defect levels in a quenched cell's gap can inflate them. In 99 chalcogenide cells the electronic constant was a median 6% above that of a method in VASP, and the static one 9%.", "electronic_dielectric_constant": 10.5, "static_dielectric_constant": 16.4, "mean_born_charges_e": {"Ge": 2.24, "Se": -1.63, "Te": -0.63}}, "run_times": ["r²SCAN+rVV10 relaxation, perturbation theory with a field and Allen–Feldman sums in our DFT code (100 atoms): 1,167 s on 16 vCPUs (AMD EPYC)."]}